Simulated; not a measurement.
{"formula": "Cs2PdI2Cl2", "space_group": "Pmm2", "property": "refractive index and optical absorption", "method": {"name": "r²SCAN+rVV10 by independent particles, moved to HSE06's gap, without excitons, local fields, phonons or spin–orbit coupling", "program": "dft", "known_error": "In our tests on 54 crystals with direct gaps over 1.2 eV, it missed the refractive index measured below the gap by 3% on average, while Abbe numbers were about a quarter too high, and absorption near the edge was often only half the measured."}, "notes": ["If p, d or f levels of I form a band edge, spin–orbit coupling mixes them, which can brighten a weak or forbidden transition, though not one that parity forbids, and can shrink the spread between polarisations.", "The onsets share the error of HSE06's gap. We have no test on such crystals, and in our tests on nine compounds of Pd, Pt or Ir without moments, none an oxide, fluoride or chloride, HSE06 missed the measured gap by 0.3 eV on average, either way.", "Coordinates of k are in the reciprocal axes of the conventional cell.", "The remaining notes are on the crystal's structure and ground state.", "In our tests on compounds of Rh, Ir, Pd, Pt or Au with oxygen or a halogen, the gap in r²SCAN+rVV10 was typically 30 to 50% narrower than HSE06's, which may itself be too wide.", "With spin–orbit coupling a gap in r²SCAN+rVV10 is usually too narrow, so it needn't be nearer the real one than the gap without."], "caution": "Some of these results are doubtful; see the notes after them.", "structure": {"cell": {"a": 4.774, "b": 7.829, "c": 7.823}, "sites": [["Cs", "1a", 0, 0, 0], ["Cs", "1b", 0, 0.5, 0.4011], ["Pd", "1c", 0.5, 0, 0.4554], ["I", "2h", 0.5, 0.2357, 0.689], ["Cl", "2h", 0.5, 0.2137, 0.2404]], "relaxed_in": "r²SCAN+rVV10", "starting_structure": "a calculated one from the Open Quantum Materials Database"}, "values": {"refractive_index_at_long_wavelengths": 1.83, "electronic_permittivity": 3.36, "refractive_index_at_589_nm": 1.91, "refractive_index_at_589_nm_by_polarisation": {"along a": 1.7, "along b": 2.05, "along c": 1.98}, "birefringence_at_long_wavelengths": 0.256, "birefringence_at_589_nm": 0.347, "abbe_number": null, "onset_of_direct_absorption_at_1_per_μm_eV": 2.9, "onset_above_band_gap_eV": 0.7, "onset_of_direct_absorption_at_10_per_μm_eV": 3.14, "direct_absorption_at_589_nm_per_μm": 0, "efficiency_of_an_ideal_solar_cell_0.5_μm_thick_by_direct_absorption_percent": 4.5}, "ground_state": {"method": "r²SCAN+rVV10", "program": "dft", "energy_above_hull_meV_per_atom": 53, "magnetic_order": "none"}, "notes_on_the_results": {"notes": ["Every transition is moved up by 0.98 eV, which makes the least direct gap 2.44 eV, as in HSE06. The band gap in HSE06 is 2.20 eV, and without phonons nothing is absorbed between the two.", "The transition across r²SCAN+rVV10's least direct gap, at the zone-boundary point k = (0, 0.5, 0.5), is forbidden or nearly so: its Kane energy 2|p|²/m is under 0.01 eV. The first transition at that point whose mean Kane energy is 1 eV or more lies 2.23 eV higher.", "Direct absorption that is under 1 per μm, but can still matter in a thick piece, begins at the least direct gap of 2.44 eV.", "Some polarisation reaches 1 per μm at 2.85 eV, and at 5.13 eV all of them do, a spread of 2.29 eV. By axis, it is first reached at 5.13 eV along a, 2.85 eV along b and 2.96 eV along c.", "Up to 9 eV, the mean ε₂, smoothed by 0.1 eV, has peaks of 1.3 at 3.2 eV, 2.2 at 4.2 eV, 2.8 at 5.0 eV and 1.2 at 6.4 eV.", "The mean index rises by 0.0864 from 656 to 486 nm, for an Abbe number of 10.6, which doesn't count, since the crystal absorbs at or near those wavelengths.", "Sunlight (AM1.5G) offers 10.6 mA/cm² above the band gap of 2.20 eV, of which a film 500 nm thick on a mirror, with no reflection at its front, absorbs 2.6 by direct transitions. With only the radiative loss of a perfect absorber with that gap, a film's efficiency would be 4.5%.", "Spin–orbit coupling, which is left out, narrows the least direct gap by 0.14 eV, and may move the onsets by as much."]}, "run_times": {"this_property": ["HSE06 single point with band energies (7 atoms, 54 k-points, bands at 7 k-points): 38 s on 16 vCPUs (Intel Xeon).", "r²SCAN+rVV10 single point with independent-particle optics (7 atoms, 54 k-points, 96 bands, k·p interpolation between the k-points): 79 s on 4 vCPUs (Intel Xeon).", "r²SCAN+rVV10 single point with independent-particle optics (7 atoms, 54 k-points, 1 k-point for the optics, 19 empty bands): 55 s on 4 vCPUs (Intel Xeon).", "Together these used 19 vCPU-minutes."]}}